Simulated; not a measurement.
{"formula": "Cu6Sn5", "space_group": "C2/c", "property": "the elastic constants, and the bulk, shear and Young's moduli", "method": {"name": "small strains, starting from the crystal as relaxed in LDA", "program": "our DFT code", "run_in": "LDA", "as_run": ["Our DFT code strained the relaxed crystal, in LDA."], "in_general": "The cell is strained slightly along each independent direction, its atoms are relaxed, and the elastic constants are read from the stresses, in the ground state's own method and magnetic order. The moduli are Hill's means for a dense polycrystal at 0 K. They say how a perfect crystal gives at first, and nothing of when it yields or breaks. Our DFT code, VASP or ABINIT gives the forces and stresses, and our own scripts fit the constants to them. Outside our DFT code they also relax the atoms, and they correct VASP's stress for its cutoff."}, "notes": ["Our DFT code strained the relaxed crystal, in LDA."], "structure": {"cell": {"a": 10.795, "b": 7.157, "c": 9.673, "beta": 98.61}, "sites": [["Cu", "4a", 0, 0, 0], ["Cu", "4e", 0, 0.1607, 0.25], ["Cu", "8f", 0.1015, 0.4732, 0.2036], ["Cu", "8f", 0.1935, 0.0045, 0.8907], ["Sn", "4e", 0, 0.7999, 0.25], ["Sn", "8f", 0.1079, 0.3373, 0.4711], ["Sn", "8f", 0.2134, 0.1549, 0.1427]], "relaxed_in": "LDA", "starting_structure": "a measured one from the Crystallography Open Database"}, "values": {"bulk_modulus_in_GPa": 107, "shear_modulus_in_GPa": 46, "Young's_modulus_in_GPa": 121}, "notes_on_the_results": {"notes": ["Elastic constants in GPa (atoms relaxed under strains of about 2%, x along a and y in the plane of a and b): C₁₁ = 179, C₁₂ = 73.8, C₁₃ = 71.6, C₂₂ = 173, C₂₃ = 77.4, C₃₃ = 163, C₄₄ = 40.1, C₅₅ = 47.4, C₆₆ = 47.4, C₁₅ = −8.3, C₂₅ = 6.1, C₃₅ = 1.0, C₄₆ = −0.1.", "A polycrystal, by Hill's mean: bulk modulus 107 GPa, shear modulus 46.1 GPa, Young's modulus 121 GPa, Poisson's ratio 0.31."]}, "run_times": {"this_calculation": ["Our DFT code, LDA relaxation in a fixed cell for the elastic constants, 8 runs (22 atoms, 486 k-points): from 2.3 min (4 steps) to 14 min (5 steps) on 16 vCPUs, summing to 44 min."]}}